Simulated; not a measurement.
{"formula": "Li2Cu2TeO6", "space_group": "C2/m", "property": "band gap", "method": {"name": "HSE06, without phonons or spin–orbit coupling, but for the values that name the coupling", "program": "dft", "known_error": "In our tests on nine magnetic oxides of copper, HSE06's gap was always wider than the measured one, by 1.4 eV on average."}, "notes": ["Whether the gap is direct is judged in the zone of the magnetic cell, which is twice as large as the crystal's primitive cell and folds its bands.", "Excitations within a partly filled d shell can absorb light far below this gap.", "That is with the moments along c, and is only an estimate, since a magnet's band edges may be other states in the two methods.", "The remaining notes are on the crystal's structure and ground state.", "r²SCAN can choose the wrong magnetic order, or give one to a crystal that really has none."], "values": {"band_gap_eV": 3.92, "gap_type": "indirect", "least_direct_gap_eV": 3.97, "band_gap_with_spin_orbit_eV": 3.91, "sizes_of_the_largest_moments_within_atomic_spheres_μB": {"Cu": 0.73, "O": 0.1}}, "structure": {"cell": {"a": 5.685, "b": 8.59, "c": 5.356, "beta": 115.76}, "sites": [["Li", "4g", 0, 0.1999, 0], ["Cu", "4h", 0, 0.3366, 0.5], ["Te", "2c", 0, 0, 0.5], ["O", "4i", 0.2374, 0, 0.3202], ["O", "8j", 0.1936, 0.1662, 0.7444]], "relaxed_in": "r²SCAN", "starting_structure": "a calculated one from the Materials Project"}, "ground_state": {"method": "r²SCAN", "program": "dft", "energy_above_hull_meV_per_atom": 16, "band_gap_eV": 1.61, "band_gap_with_spin_orbit_eV": 1.6, "magnetic_order": "antiferromagnetic"}, "notes_on_the_results": {"notes": ["The gap with spin–orbit coupling is HSE06's, less the 0.01 eV that the coupling takes from the gap in r²SCAN on this structure."]}, "run_times": {"this_property": ["HSE06 single point with band energies (22 atoms, 32 k-points, bands at 5 k-points, spin-polarised): 75 s on 16 vCPUs (AMD EPYC)."]}}